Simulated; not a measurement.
{"film": "amorphous In–Zn oxide (In:Zn = 1:1)", "defect": "one added H", "series": "Added H atoms in amorphous In–Zn oxide (In:Zn = 1:1), from site to site", "method": "Plane-wave PAW DFT in our DFT code, at the one k-point (¼, ¼, ¼) and at the film's own fixed lattice. r²SCAN found the structures, with the middle of a smooth cutoff at 330 eV in the searches and then at 540 eV. HSE06, DD-PBE0 and HISS are single points at those structures, at 510 eV. DD-PBE0 has 1/ε∞ = 0.248 of exact exchange, by the film's calculated ε∞, and HISS is a double range-separated hybrid. An even number of electrons was relaxed without spin, and then tested for a lower magnetic state in r²SCAN, but in the hybrids only at saddles with a narrow gap. \"HSE06, relaxed\" is no single point, but has each structure converged again in HSE06. At each charge DFT relaxed starting structures about the site, and for a full shell that stayed there a learned potential proposed more. The lowest form at the site was taken, which needn't be the lowest in the cell. Where hops were searched, it then settled, step by step, into any lower minimum that it reaches with its electrons kept, either over less than 0.2 eV or, if that minimum is no hop away, by a way no higher than its lowest hop. Values are for the settled form unless they say otherwise. H was searched throughout one sphere, of radius 3.5 Å about an O, so its forms lie at different places. At +1 it's a hydroxyl. At −1 it was searched as H⁻ on metal, and separately as a hydroxyl beside two electrons that metals trap within 4.2 Å of the H, and a level takes the lower of those in each method unless it says otherwise. That second search mostly began by drawing two metals together as the O between them made way. It had no learned potential, hops or settling, so how fast its form arises is unknown, and charge 0 wasn't started from it. A formation energy has the Fermi level at the conduction edge, counts O from ½O₂ and H from ½H₂ at rest, and has Kumagai and Oba's correction for a charge's images. A level (q/q′) is the Fermi level at which those charges tie. Levels are counted from the same method's conduction edge in the perfect cell, with its atoms at rest, so a negative one is in the gap and a positive one in the band. That edge is at Γ, from a 2×2×2 mesh. Electrons that spread over more than a quarter of the atoms are the band's, and give no value. Atoms' shares and charges, lengths and harmonic wavenumbers are r²SCAN's. A free energy adds the ideal gas and three modes for each atom that comes or goes, and no other change in the film's vibrations or edges. To see whether the glass itself had relaxed, each full shell's form was undone, with any missing O put back in the best of up to 25 holes. A form one hop away wasn't, and may include such a gain. It's the end of one of the lowest few hops, and others may end lower. In, Ga and Zn count as bonded to O within 2.65, 2.35 and 2.5 Å, and to H within 2.45, 2.2 and 2.25. A bond to O is broken or made if it passes that by 0.15 Å on both sides. Coordinates are in Å from the O, the vacant site, the H or the middle of two H.", "film's_making": "The film is modelled by 7 cubic, periodic and stoichiometric cells of 162 atoms, with no surface and no hydrogen of their own. A learned potential cooled each from a melt, at 10 K/ps from 1,900 to 700 K, at no pressure. 5 more of this film's cells were dropped for beginning to crystallise. r²SCAN relaxed the cells to zero pressure, though a cube keeps a shear stress of about 1 GPa, and aged them: it put a vacancy (neutral, and +2) or a proton at each O, or a hydride beside each metal atom, relaxed, undid that and relaxed again, and kept any form that was over 0.04 eV lower with no O–O or metal–metal bond. A wider search can still find lower ones. A sputtered or ALD film isn't made so, and its structure may differ.", "known_errors": "At 34 sites r²SCAN's search was repeated with twice the effort and another seed. Of their 60 forms, 49 kept their energy within 0.05 eV. Seven came out lower, by up to 0.4 eV (about 30% of r²SCAN's gap), and four higher, by up to 0.75. Forms in five compositions were relaxed again in cells eight times as large, in r²SCAN at the lower cutoff and with no new search. Some bare vacancies then gave their electrons to the band, and fell by 0.4 to 1.5 eV (30% of r²SCAN's gap or more), so the small cell can hold forms that a film wouldn't. They were all three neutral ones whose filled level lay within 0.3 eV of the conduction edge, three of 13 from there to 0.7, and seven of nine at +1 within 0.6, but none of 13 deeper forms. With electrons kept at the defect, 39 levels moved by 0.05 eV (root mean square; 4% of that gap), and 81 formation energies by 0.06, but 20 others, in which more than five atoms move over 0.5 Å, by 0.18 (15%). At the same structures, 16 r²SCAN levels differed in VASP by 0.04 eV, and 40 formation energies by 0.07 (root mean squares; 3 and 5% of the gap). From each method's conduction edge, 29 levels lay on average 0.57 eV higher in r²SCAN than in the RPA with G₀W₀'s edge, and 0.40 higher in HSE06 (19 and 14% of G₀W₀'s gap). DD-PBE0's and HISS's differed from the RPA's by 2 and 5% of it (root mean squares), though their gaps are 17% wider. Those tests were made before the hydroxyl was searched at −1. With about twice the starts its energy stayed within 0.05 eV at 17 of 24 sites, fell at six, by up to 0.3 eV (about 25% of r²SCAN's gap), and rose at one, by 0.4. A site then also starts from the whole cell's other minima, which lowered about one in eight, by a median of 0.3 eV and up to 1.2. Others may be missed by as much. In cells eight times as large, 20 forms with two electrons trapped beside one H were relaxed again too. Five of the nine whose filled level lay over r²SCAN's conduction edge or within 0.3 eV of it gave them to the band, but none of 11 deeper ones. With their electrons kept, their levels moved by 0.05 eV (root mean square; 3% of r²SCAN's gap). With the hydroxyl, 13 r²SCAN levels differed in VASP by 0.02 eV (2% of the gap), and 11 lay on average 0.57 eV over the RPA's, HSE06's 0.36 over, DD-PBE0's 0.04 under and HISS's 0.06 over (19, 12, 1 and 2% of G₀W₀'s gap). The correction for images puts its whole charge at the H, which by a model of two point charges lowers its level by about 0.02 eV.", "lab_check": "We found no measured thermodynamic level or formation energy of this defect in an amorphous film, so those and their trends with composition are unchecked. r²SCAN and HSE06 make H a shallow donor in crystalline ZnO, In₂O₃ and β-Ga₂O₃, as H or muonium is observed to be, while DD-PBE0 and HISS put its (+1/−1) level 0.3 eV under β-Ga₂O₃'s conduction edge. In dense amorphous InGaZnO₄ each method makes the lowest H⁺ stabler than the lowest H⁻ up to the conduction edge, in all eight cells, and in HSE06 no neutral atom was stable at any of 58 sites, as measured carriers and muons imply. A hydroxyl beside two trapped electrons, which was searched after that check, is stabler than the cell's lowest H⁺ at the edge in one of them in DD-PBE0 and HISS, and in none in r²SCAN or HSE06. With no bar set, H⁻'s filled level there (at the 50 or so sites where it stood out from the valence band) was on average 27% shallower in HSE06 than a measured state that grows with H but may be OH's, and 3 to 6% deeper in HISS and DD-PBE0. Five of hydrogen's harmonic wavenumbers in crystalline ZnO and In₂O₃ were 5.3% from measured ones in r²SCAN (root mean square, with the stretches' anharmonicity taken out), which just misses our bar of 5%. HSE06's gap of amorphous InGaZnO₄ is 21% under measured ones, and DD-PBE0's and HISS's are 8 to 9% over.", "cell": {"atoms": "In36 Zn36 O90", "side_Å": 12.82, "film's_density_g/cm³": 6.32}, "site": "cell 1, site 76, an O that was chosen at random, apart from its cell's others", "cell's_gap_eV": {"r²SCAN": 1.0, "HSE06": 2.09, "DD-PBE0": 2.76, "HISS": 2.97, "HSE06, relaxed": 2.17}, "calculated_static_permittivity_in_the_correction": 14.6, "charges": [{"charge": "+1", "starting_structures": "54, of which 9 went to another place or bonding", "hydrogen_is": "a hydroxyl", "hydrogen": [{"nearest_O_Å": 0.972, "next_O_Å": 2.28, "between_those_O_Å": 2.75, "nearest_O's_metals": "Zn at 2.06 Å (4 O), In at 2.28 Å (6 O), In at 2.29 Å (6 O)", "Bader_charge_e": 0.58}], "from_the_chosen_site_Å": 2.39, "film's_change": {"furthest_move": "Zn by 1.23 Å", "move_over_0.5_Å": "1 Zn", "bonds_broken": "1 Zn–O", "bonds_made": "2 Zn–O"}, "atoms_within_3.5_Å_xyz": "H 0.00 0.00 0.00; O -0.52 0.29 0.77; O -0.69 -2.10 -0.57; O 2.20 0.60 0.48; Zn -1.93 1.52 -0.09; O 1.01 -0.65 -2.18; In -0.94 -1.78 1.63; In 0.82 2.04 1.42; Zn -1.16 -0.93 -2.18; Zn 2.61 -0.79 -0.97; O -2.16 0.73 -1.82; Zn 2.27 -0.73 1.84; O -0.67 3.08 0.06; O 0.85 -1.66 2.80; O 2.64 -2.26 0.24", "H's_wavenumbers_cm⁻¹": [3632, 959, 790], "formation_energy_eV": {"r²SCAN": -1.26, "HSE06": -1.02, "DD-PBE0": -0.73, "HISS": -0.6, "HSE06, relaxed": -0.97}, "of_which_the_images'_correction_in_r²SCAN_eV": 0.08, "to_add_for_a_free_energy_eV": {"for its H, against 0.05 bar of H₂": {"100 °C": 0.45}}}, {"charge": "0", "searched_without": "any start from the hydroxyl beside trapped electrons, which with one electron may be a form too, and the lowest", "starting_structures": "2, of which 1 gave electrons to the conduction band", "hydrogen_is": "H on metal", "hydrogen": [{"nearest_O_Å": 2.234, "its_metals": "Zn at 1.72 Å (4 O), Zn at 1.87 Å (4 O)", "Bader_charge_e": -0.16}], "from_the_chosen_site_Å": 2.95, "film's_change": {"furthest_move": "O by 0.12 Å"}, "formation_energy_eV": {"r²SCAN": 2.0, "HSE06": 2.34, "DD-PBE0": 2.34, "HISS": 2.48}}, {"charge": "−1", "searched_as": "H⁻ on metal", "starting_structures": "45, of which 10 went to another place or bonding and 14 gave electrons to the conduction band", "hydrogen_is": "H on metal", "hydrogen": [{"nearest_O_Å": 2.622, "its_metals": "Zn at 1.66 Å (3 O), In at 1.88 Å (5 O)", "Bader_charge_e": -0.43}], "from_the_chosen_site_Å": 6.99, "film's_change": {"furthest_move": "O by 0.98 Å", "move_over_0.5_Å": "3 O", "bonds_broken": "1 Zn–O"}, "atoms_within_3.5_Å_xyz": "H 0.00 0.00 0.00; Zn 0.60 -1.28 0.88; In -0.65 0.06 -1.76; Zn 2.36 0.49 -0.83; O 2.43 -0.50 0.86; O -1.07 2.00 1.67; O -1.31 -2.04 -1.44; O -0.34 -1.17 2.57; O 1.48 -0.04 -2.46; O -2.66 0.56 -1.02; O -0.66 2.36 -1.67; O 1.91 2.31 -0.04; Zn 0.64 2.84 1.37; In -2.23 2.40 -0.06; O 0.82 -3.14 0.64", "H's_wavenumbers_cm⁻¹": [1602, 940, 624], "highest_filled_Kohn–Sham_level_with_over_8%_on_H,_where_near_or_over_the_valence_edge_eV": {"r²SCAN": -0.82, "HSE06": -1.78, "DD-PBE0": -2.44, "HISS": -2.59, "HSE06, relaxed": -1.8}, "formation_energy_eV": {"r²SCAN": 1.0, "HSE06": 0.93, "DD-PBE0": 0.63, "HISS": 0.63, "HSE06, relaxed": 0.88}, "of_which_the_images'_correction_in_r²SCAN_eV": 0.09, "to_add_for_a_free_energy_eV": {"for its H, against 0.05 bar of H₂": {"100 °C": 0.31}}}, {"charge": "−1", "searched_as": "a hydroxyl beside two trapped electrons", "starting_structures": "98, of which 77 gave electrons to the conduction band, 5 went to another place or bonding and 2 trapped their charge elsewhere in the film", "hydrogen_is": "a hydroxyl", "hydrogen": [{"nearest_O_Å": 0.973, "next_O_Å": 2.19, "between_those_O_Å": 3.14, "nearest_O's_metals": "In at 2.25 Å (5 O), In at 2.31 Å (5 O), In at 2.50 Å (5 O)", "Bader_charge_e": 0.56}], "trapped_electrons": {"of_the_highest_filled_level": "In with 5 O has 21% (and gains 0.58 e), In with 5 O has 15% (and gains 0.43 e)", "closest_of_those_metals": "In–In at 3.17 Å, against 3.68 in the perfect film"}, "from_the_chosen_site_Å": 2.68, "film's_change": {"furthest_move": "O by 1.55 Å", "move_over_0.5_Å": "3 O", "bonds_broken": "3 In–O and 1 Zn–O", "bonds_made": "3 In–O"}, "atoms_within_3.5_Å_xyz": "H 0.00 0.00 0.00; O 0.62 0.63 -0.40; O -1.62 -0.99 1.10; O -0.91 -1.39 -1.82; In 0.81 -0.34 -2.42; In -0.79 2.46 -0.27; Zn -0.15 -0.93 2.42; O 1.72 -0.87 1.82; Zn -0.96 -2.50 -0.26; In 2.16 1.19 1.48; In -2.55 0.10 -1.44; O 0.71 2.78 1.40; O 2.43 -1.40 -1.68; O -2.03 2.06 1.66; O 0.77 -3.26 0.18; In 2.63 -2.24 0.42", "H's_wavenumbers_cm⁻¹": [3607, 919, 742], "trapped_electrons'_Kohn–Sham_level_eV": {"r²SCAN": 0.07, "HSE06": -0.37, "DD-PBE0": -0.99, "HISS": -0.75, "HSE06, relaxed": -0.61}, "formation_energy_eV": {"r²SCAN": 0.93, "HSE06": 0.81, "DD-PBE0": 0.52, "HISS": 0.63, "HSE06, relaxed": 0.76}, "of_which_the_images'_correction_in_r²SCAN_eV": 0.05, "to_add_for_a_free_energy_eV": {"for its H, against 0.05 bar of H₂": {"100 °C": 0.44}}, "relaxed_at_+1,_in_r²SCAN_at_the_lower_cutoff": {"over_the_form_given_at_+1_eV": 0.27, "film's_furthest_atom_from_its_first_place_Å": 0.21}}], "level_(+1/−1)_from_the_conduction_edge_eV": {"r²SCAN": 1.09, "HSE06": 0.92, "DD-PBE0": 0.63, "HISS": 0.61, "HSE06, relaxed": 0.86}, "that_level_with_each_form_at_−1_eV": {"searched as H⁻ on metal": {"r²SCAN": 1.13, "HSE06": 0.98, "DD-PBE0": 0.68, "HISS": 0.61, "HSE06, relaxed": 0.93}, "searched as a hydroxyl beside two trapped electrons": {"r²SCAN": 1.09, "HSE06": 0.92, "DD-PBE0": 0.63, "HISS": 0.61, "HSE06, relaxed": 0.86}}, "stable_charge_at_the_conduction_edge,_before_any_hop": {"r²SCAN": "+1", "HSE06": "+1", "DD-PBE0": "+1", "HISS": "+1", "HSE06, relaxed": "+1"}, "those_methods_agree_on_it": true, "notes": ["At charge +1, the film doesn't go back once the defect is undone, but in r²SCAN stays 0.16 eV over where it began.", "At charge 0, in relaxed HSE06, the electrons lie in the conduction band, so there is no value.", "At charge 0, the program warns of gap_may_close in relaxed HSE06.", "At charge 0, relaxing in HSE06 led to another structure, with a move of 1.2 Å, so that has no value.", "In the first form at −1, it settled outside the places or the bonding that were searched, and the values are for where it went.", "In the second form at −1, in r²SCAN, the highest filled level lies over the conduction edge or within 0.3 eV of it, so in a larger cell the band may take its electrons."], "note_on_the_runs": "A run of rough relaxations has up to four, with the time of all and the steps of the longest.", "run_times": ["rough r²SCAN relaxations of a search, in our DFT code, 31 runs (162 to 163 atoms): 46 to 555 s each on 8 vCPUs (AMD EPYC, Intel Xeon).", "relaxations with a learned potential, and not DFT, 2 runs (163 atoms): 3 to 6 s each on one shared H100.", "r²SCAN relaxation and single point, in our DFT code, 5 runs (162 to 163 atoms): 138 to 503 s each on 8 vCPUs (AMD EPYC, Intel Xeon).", "single points in HSE06, DD-PBE0, HISS, with the search for lower states, in our DFT code, 4 runs (162 to 163 atoms): 35 to 68 s each on one H200.", "HSE06 relaxation and single point, in our DFT code, 4 runs (162 to 163 atoms): 19 to 46 s each on one H200.", "r²SCAN force constants by finite differences, in our DFT code, 3 runs (163 atoms): 137 to 1,119 s each on 8 vCPUs (AMD EPYC, Intel Xeon).", "the molecule H₂ in each method, in our DFT code (2 atoms): 56 s on one H200.", "rough r²SCAN relaxations of a search, in our DFT code, 27 runs (162 to 163 atoms): 171 to 1,888 s each on 4 vCPUs (AMD EPYC, Intel Xeon).", "single points in HSE06, DD-PBE0, HISS, with the search for lower states, in our DFT code (163 atoms): 48 s on one H100.", "HSE06 relaxation and single point, in our DFT code (163 atoms): 23 s on one H100.", "rough r²SCAN relaxations of a search, in our DFT code (162 atoms): 13 s on one H200.", "r²SCAN relaxation and single point, in our DFT code (162 atoms): 11 s on one H200.", "single points in r²SCAN, HSE06, DD-PBE0, HISS, with the search for lower states, in our DFT code (162 atoms): 113 s on one H200.", "single points in HSE06, with the search for lower states, in our DFT code (162 atoms): 45 s on one H200."]}